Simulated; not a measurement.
{"formula": "La2MnCuAs2O2", "space_group": "P-4m2", "property": "Bader charges", "method": {"name": "r²SCAN, with Bader's analysis of the density", "program": "our DFT code", "known_error": "In our tests on over 100 crystals, our DFT code's and VASP's mean charges of an element differed by 0.01 e in the median, and by about 0.3 e at most, in perchlorates, where our DFT code's match a calculation with all the electrons."}, "notes": ["A Bader charge is not an oxidation state: in a salt it's usually smaller, and in an alloy it also counts how the atoms share the space.", "Our own script averages the atoms' charges, and gives any maximum of the density on a bond between two like atoms of a non-metal or metalloid to those atoms.", "Electrons between the atoms, as in an electride, count as an atom's unless the density has a maximum there.", "The remaining notes are on the crystal's structure and ground state.", "r²SCAN can give a metal moments that are too large, or that the real one lacks, and can choose the wrong order."], "caution": "The crystal's structure or ground state is in some doubt; see the notes after the results.", "values": {"mean_charges_e": {"La": 2.01, "Mn": 0.85, "Cu": 0.12, "As": -1.15, "O": -1.35}, "mean_basin_volumes_Å3": {"La": 19.8, "Mn": 13.2, "Cu": 14.6, "As": 27.5, "O": 13.4}}, "structure": {"cell": {"a": 4.099, "c": 8.883}, "sites": [["La", "2g", 0, 0.5, 0.3636], ["Mn", "1a", 0, 0, 0], ["Cu", "1b", 0.5, 0.5, 0], ["As", "2g", 0, 0.5, 0.8411], ["O", "1c", 0.5, 0.5, 0.5], ["O", "1d", 0, 0, 0.5]], "relaxed_in": "r²SCAN", "starting_structure": "a calculated one from the Open Quantum Materials Database"}, "ground_state": {"method": "r²SCAN", "program": "our DFT code", "energy_above_hull_meV_per_atom": 0, "magnetic_order": "ferromagnetic", "kind_of_order_is_decided_in_this_method": false}, "notes_on_the_results": {"notes": ["The remaining notes are on the crystal's structure and ground state.", "The magnetic order is undecided, since the lowest states are too close to rank with confidence."]}, "run_times": {"this_property": ["Our DFT code, r²SCAN single point with Bader charges (8 atoms, 864 k-points, spin-polarised): 53 s on 16 vCPUs (AMD EPYC)."]}}